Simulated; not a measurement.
{"formula": "La2Co", "space_group": "Pnma", "property": "Bader charges", "method": {"name": "r²SCAN, with Bader's analysis of the density", "program": "our DFT code", "known_error": "In our tests on over 100 crystals, our DFT code's and VASP's mean charges of an element differed by 0.01 e in the median, and by about 0.3 e at most, in perchlorates, where our DFT code's match a calculation with all the electrons."}, "notes": ["Sites are numbered by element in the order of the structure's list, and are given only where an element's atoms differ by 0.05 e or more.", "A Bader charge is not an oxidation state: in a salt it's usually smaller, and in an alloy it also counts how the atoms share the space.", "Our own script averages the atoms' charges, and gives any maximum of the density on a bond between two like atoms of a non-metal or metalloid to those atoms.", "Electrons between the atoms, as in an electride, count as an atom's unless the density has a maximum there.", "The remaining notes are on the crystal's structure and ground state.", "r²SCAN puts the magnetic metals Cr, Fe and Co too low in energy beside many of their compounds, so one that has been made can seem unstable, most of all where that element is among its competing phases."], "caution": "The crystal's structure or ground state is in some doubt; see the notes after the results.", "structure": {"cell": {"a": 7.034, "b": 5.44, "c": 8.309}, "sites": [["La", "4c", 0.0268, 0.25, 0.1563], ["La", "4c", 0.119, 0.25, 0.6114], ["Co", "4c", 0.2489, 0.25, 0.9539]], "relaxed_in": "r²SCAN", "starting_structure": "a calculated one from the Open Quantum Materials Database"}, "values": {"mean_charges_e": {"La": 0.85, "Co": -1.69}, "charges_of_unlike_sites_e": {"La1": 0.8, "La2": 0.9}, "mean_basin_volumes_Å3": {"La": 26.4, "Co": 26.7}}, "ground_state": {"method": "r²SCAN", "program": "our DFT code", "energy_above_hull_meV_per_atom": 30, "magnetic_order": "none"}, "notes_on_the_results": {"notes": ["The remaining notes are on the crystal's structure and ground state.", "Learned potentials relaxed some other structures of this formula and put them higher, and DFT didn't calculate them, so one may still be lower."]}, "run_times": {"this_property": ["Our DFT code, r²SCAN single point with Bader charges (12 atoms, 280 k-points): 19 s on 16 vCPUs (AMD EPYC)."]}}